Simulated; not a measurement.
{"subject": "Diffusion of one Pd adatom on Ni(111)", "series": ["Adatoms on Ni(111), in which the adatom changes", "Pd adatoms on metals' close-packed faces, in which the substrate's metal changes"], "substrate": "The cell has Ni₆₄ and one adatom, in 10.05 × 10.05 Å at 60°, and is 22.0 Å high. It was cut from the fcc crystal (a = 3.554 Å in RPBE), with close-packed rows along x, and its lowest 32 atoms are held. In RPBE the slab's moments of over 0.3 μB are all parallel. The clean slab was relaxed in each semilocal method, also from one random shake, which found nothing lower by over 0.02 eV. No other reconstruction was tried, whatever the real face does.", "method": {"RPBE": "Plane-wave PAW in the DFT code, with a cutoff of 420 eV (the middle of a smooth one), 3 × 3 k-points centred on Γ, Gaussian smearing of 0.15 eV extrapolated to zero, and a dipole correction. Spin is collinear, with a free moment. Each site and saddle is converged to 0.03 eV/Å on DFT's own forces, and each saddle's DFT curvature along its path is negative or nearly zero, unless a doubt says otherwise. Forces had an SCF tolerance of 1e-6 eV an atom, which is looser than the default. Each energy had the default, and the program's search for lower electronic states. In a magnetic slab that search keeps the order of the slab's moments.", "r²SCAN+rVV10": "Converged in the same way at its own lattice constant (-2.5%), with a cutoff of 510 eV. Its points began at RPBE's, and it had no search of its own for other sites or paths.", "search": "The learned potential PET-OMat-S v1.0.0 and then PET-MAD-S v1.6.0, corrected to this case's 12 RPBE points, proposed the structures. From 6 unlike places it found 2 sites and traced 1 path between sites, and 4 exchanges with one surface atom, of which DFT followed the lowest if it came within about 0.6 eV of the hops. Every energy here is DFT's, but which sites a saddle joins, and the stability of each point in other directions, rest on that corrected potential. An exchange that DFT didn't follow can still end far below the adatom's lowest site.", "left_out": "The energies have no zero-point or thermal part, and no spin–orbit coupling. The cell is neutral, and the surface has no defects but those named."}, "known_errors": ["Against 87 measured barriers on flat faces, mostly of metals, r²SCAN+rVV10's median error is 26% (0.08 eV), more often too high than too low, which misses our mark of 20%. Between cases that share an adatom or a substrate and differ by over 0.1 eV, it has the right order in 169 of 186 pairs, with a mean error of 47% of the mean difference. The measurements have errors too, and those of different laboratories sometimes differ severalfold. On the 67 that all three have, the median errors are 25% in r²SCAN+rVV10, 26% in PBEsol and 19% in RPBE.", "Against 26 measured adsorption energies of metal atoms, nearly all on metals, r²SCAN+rVV10's median error is 26% (0.53 eV; always guessing the measured median gives 15%), and it binds too strongly in 21. That misses our mark of 10%.", "A harder search from other starts, begun on another potential, was made for 24 random cases of this sort. It changed none of 31 barriers by over 0.03 eV, and 2 more had a value in only one of the searches. Rearranged structures are only met by chance, and it met one over 0.1 eV below the usual search's lowest in 1 of those cases. In one its lowest site was 1.6 eV (20%) higher.", "In 15 random cases on flat metals, two more layers with a finer k-mesh and more vacuum changed barriers by a mean of 0.01 eV (2% of their mean size) and at most 0.03 eV, and adsorption energies by a mean of 0.04 eV (1% or less of their mean size) and at most 0.14 eV. In 1 case the larger cell gave no barrier. In one more the two cells' lowest sites were unlike structures, 2.8 eV apart.", "In 11 random cases on flat metals, a wider cell changed barriers by a mean of 0.01 eV (3% of their mean size) and at most 0.07 eV, and adsorption energies by a mean of 0.04 eV (1% of their mean size) and at most 0.11 eV. In one more the two cells' lowest sites were unlike structures, 1.1 eV apart."], "meanings": "An adsorption energy is from the clean slab and the free atom, and is negative where the atom binds. A barrier for hopping is the highest saddle on the lowest route that was found from the adatom's lowest site to a copy of it, less that site's energy. A structure counts as rearranged, and not as a site, if an atom of the slab has left its place, or if the adatom lies over 2 Å below where it would touch the slab from above (by covalent radii).", "energies_eV": {"barrier for hopping, in the easiest direction": {"RPBE": 0.07, "r²SCAN+rVV10": 0.095}, "adsorption energy": {"RPBE": -2.697, "r²SCAN+rVV10": -3.756}}, "rates_per_second": {"about": "At 25, 100, 250 and 400 °C, for crossing one copy of that saddle from the site that its barrier counts from, by transition-state theory with no tunnelling or recrossing. Every method takes RPBE's prefactors, which treat the adatom alone, on a held slab, as a quantum harmonic oscillator. The prefactors haven't been checked against measurements, and an error of 0.1 eV in a barrier changes a rate 49-fold at 25 °C and 5.6-fold at 400 °C.", "hopping, in the easiest direction": {"prefactor": "1.5e12, 1.5e12, 1.5e12, 1.5e12 (from vibrations of 2.0, 2.0 and 4.7 THz at the site, and 2.6 and 4.7 THz across the saddle)", "RPBE": "1.0e11, 1.7e11, 3.2e11, 4.6e11", "r²SCAN+rVV10": "3.8e10, 8.0e10, 1.9e11, 3.0e11"}}, "routes_in_RPBE": {"barrier for hopping, in the easiest direction": "Routes of this height span the whole plane. On the corrected potential one of them has 2 moves, of 1.5 and 1.5 Å, and advances by (1.3, 2.2) Å."}, "sites_and_saddles_in_RPBE": {"lowest site": {"place": "an fcc hollow (above no atom of the second layer)", "nearest_neighbours_A": "3 Ni at 2.49", "height_over_the_clean_slab's_outermost_atom_A": 2.0, "most_displaced_atom_of_the_slab": "Ni, by 0.03 Å", "adatom's_Bader_charge_e": -0.14, "adatom's_Hirshfeld_moment_muB_along_the_top_layer's": 0.21, "change_in_the_work_function_eV": -0.33, "atoms_around_the_adatom_A": "Pd 0.00 0.00 0.00; Ni 0.00 1.48 -2.00; Ni -1.28 -0.74 -1.99; Ni 1.28 -0.74 -2.00; Ni 2.51 1.45 -1.97; Ni -2.51 1.45 -1.97; Ni 0.00 -2.90 -1.97"}, "saddle of the hop": {"energy_over_the_lowest_site_eV": 0.07, "place": "a bridge", "nearest_neighbours_A": "2 Ni at 2.43, 1 Ni at 2.81, 1 Ni at 2.90", "height_over_the_clean_slab's_outermost_atom_A": 1.99, "most_displaced_atom_of_the_slab": "Ni, by 0.10 Å", "adatom's_Bader_charge_e": -0.14, "adatom's_Hirshfeld_moment_muB_along_the_top_layer's": 0.21, "change_in_the_work_function_eV": -0.32, "adatom's_rough_share_of_the_motion_along_the_path": 0.97, "atoms_around_the_adatom_A": "Pd 0.00 0.00 0.00; Ni -1.33 0.06 -2.03; Ni 1.33 0.06 -2.03; Ni 0.00 -2.07 -1.91; Ni 0.00 2.18 -1.92; Ni -2.53 -2.13 -1.98; Ni 2.53 -2.13 -1.98; Ni -2.52 2.24 -1.98; Ni 2.52 2.24 -1.98; Ni 0.00 -0.67 -4.02"}, "other site 1": {"energy_over_the_lowest_site_eV": 0.025, "place": "an hcp hollow (above an atom of the second layer)", "nearest_neighbours_A": "3 Ni at 2.49", "height_over_the_clean_slab's_outermost_atom_A": 2.0, "most_displaced_atom_of_the_slab": "Ni, by 0.03 Å", "adatom's_Bader_charge_e": -0.14, "adatom's_Hirshfeld_moment_muB_along_the_top_layer's": 0.22, "change_in_the_work_function_eV": -0.33, "atoms_around_the_adatom_A": "Pd 0.00 0.00 0.00; Ni -1.28 0.74 -2.00; Ni 0.00 -1.48 -2.00; Ni 1.28 0.74 -2.00; Ni -2.51 -1.45 -1.98; Ni 2.51 -1.45 -1.99; Ni 0.00 2.90 -1.99; Ni 0.00 0.00 -4.04"}}, "clean_surface": {"work_function_eV": {"RPBE": 4.86, "r²SCAN+rVV10": 4.98}, "top_layer's_d_band_centre_from_the_Fermi_level_eV": {"RPBE": {"Ni": -1.41}}, "largest_Hirshfeld_moment_of_an_atom_muB": {"RPBE": 0.71, "r²SCAN+rVV10": 0.84}}, "free_atom": {"moment_muB": {"RPBE": 0.0, "r²SCAN+rVV10": 0.0}}, "run_times": ["r²SCAN+rVV10 relaxation of a bulk metal in the DFT code (1 atoms): 9 s on 8 vCPUs (AMD EPYC).", "r²SCAN+rVV10 relaxation of a clean slab (64 atoms): 390 s on 16 vCPUs (AMD EPYC).", "RPBE relaxation of a bulk metal in the DFT code (1 atoms): 8 s on 8 vCPUs (AMD EPYC).", "RPBE relaxation of a clean slab, 2 runs (64 atoms): 31 to 157 s each on 16 vCPUs (AMD EPYC).", "search for sites and paths on the learned potential PET-OMat-S v1.0.0 (65 atoms): 230 s on 8 vCPUs (AMD EPYC).", "RPBE single points that steer the search in the DFT code, 3 runs (65 atoms): 63 to 380 s each on 16 vCPUs (AMD EPYC, Intel Xeon).", "search for sites and paths on the learned potential PET-MAD-S v1.6.0, corrected to the DFT points so far, 2 runs (65 atoms): 148 to 442 s each on 8 vCPUs (Intel Xeon).", "RPBE points that settle a minimum, and its search for lower states, in the DFT code, 2 runs (65 atoms): 157 to 229 s each on 16 vCPUs (AMD EPYC, Intel Xeon).", "RPBE points that settle a saddle, and its search for lower states, in the DFT code (65 atoms): 787 s on 16 vCPUs (Intel Xeon).", "RPBE single point of a clean slab, with the search for lower states, in the DFT code (64 atoms): 146 s on 16 vCPUs (AMD EPYC).", "RPBE states of a free atom in the DFT code (1 atoms): 18 s on 8 vCPUs (AMD EPYC).", "RPBE single points for the adatom's vibrations in the DFT code, 2 runs (65 atoms): 211 to 367 s each on 16 vCPUs (AMD EPYC, Intel Xeon).", "r²SCAN+rVV10 single point of a clean slab, with the search for lower states, in the DFT code (64 atoms): 299 s on 16 vCPUs (AMD EPYC).", "r²SCAN+rVV10 states of a free atom in the DFT code (1 atoms): 108 s on 8 vCPUs (AMD EPYC).", "r²SCAN+rVV10 points that settle a minimum, and its search for lower states, in the DFT code, 2 runs (65 atoms): 389 to 861 s each on 16 vCPUs (AMD EPYC).", "r²SCAN+rVV10 points that settle a saddle, and its search for lower states, in the DFT code (65 atoms): 603 s on 16 vCPUs (AMD EPYC)."]}